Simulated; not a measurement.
{"formula": "Yb2Ge2O7", "space_group": "Fd-3m", "property": "dielectric response", "method": {"name": "r²SCAN finite displacements for the vibrations and the Born charges, by forces and Berry phases, and HSE06 perturbation theory for the electronic permittivity, at 0 K, in its magnetic order", "program": "dft", "known_error": "In our tests of this method on magnetic insulators in which HSE06 gave a value, most of them with a U, the electronic permittivity was typically 5% from the measured one (12 crystals, whose mean errors reached 10%), and the static one typically 7% (15, many measured at room temperature, whose mean errors reached 21%)."}, "notes": ["Perturbation theory here doesn't take r²SCAN with spin, so the electronic permittivity is HSE06's, on the same structure.", "The indices and the reflectance, at normal incidence, hold well below the gap and above the vibrations, and the polarisability is by Clausius and Mossotti's relation.", "Tensors have x along a and y in the plane of a and b, and a Born tensor is that of the atom at its site's listed position, with a row for each direction of the field. An element's sites are numbered in the structure's order.", "The listed frequencies are harmonic, at Γ and transverse, with each degenerate set given once. Stability away from Γ wasn't calculated.", "The values leave out spin–orbit coupling.", "The remaining notes are on the crystal's structure and ground state.", "r²SCAN binds trivalent Yb too weakly, by about 0.6 eV for each Yb atom beyond its usual error, and divalent YbCl₂ by 0.4, in our tests against measurement. It also puts Yb's filled 4f levels too high, which narrows the gap of a compound of divalent Yb or closes it.", "Beside the open 4f shell of trivalent Ce, Eu or Yb, the gap in r²SCAN usually opens at the 4f levels, and was 4 to 8 times too narrow in our tests on five oxides.", "With spin–orbit coupling a gap in r²SCAN is usually too narrow, so it needn't be nearer the real one than the gap without.", "r²SCAN can choose the wrong magnetic order, or give one to a crystal that really has none."], "caution": "Some of these results are doubtful; see the notes after them.", "structure": {"origin_choice": 2, "cell": {"a": 9.83}, "sites": [["Yb", "16c", 0, 0, 0], ["Ge", "16d", 0.5, 0.5, 0.5], ["O", "8a", 0.125, 0.125, 0.125], ["O", "48f", 0.4222, 0.125, 0.125]], "relaxed_in": "r²SCAN", "starting_structure": "a measured one from the Crystallography Open Database"}, "values": {"static_permittivity": 15.0, "electronic_permittivity": 3.94, "ionic_permittivity": 11.0, "refractive_index": 1.98, "principal_refractive_indices": [1.984, 1.984, 1.984], "birefringence": 0.0, "reflectance_below_the_gap": 0.109, "electronic_polarisability_Å3_per_formula_unit": 14.0, "static_permittivity_tensor": [[15.0, 0, 0], [0, 15.0, 0], [0, 0, 15.0]], "electronic_permittivity_tensor": [[3.94, 0, 0], [0, 3.94, 0], [0, 0, 3.94]], "born_charges_e": [{"site": "Yb", "mean": 3.62, "tensor": [[3.62, 0.15, 0.15], [0.15, 3.62, 0.15], [0.15, 0.15, 3.62]]}, {"site": "Ge", "mean": 4.21, "tensor": [[4.21, -0.29, -0.29], [-0.29, 4.21, -0.29], [-0.29, -0.29, 4.21]]}, {"site": "O1", "mean": -2.46}, {"site": "O2", "mean": -2.2, "tensor": [[-2.13, 0, 0], [0, -2.23, -0.32], [0, -0.32, -2.23]]}], "infrared_active_frequencies_cm-1": [131, 144, 273, 402, 413, 490, 630], "permittivity_that_each_adds": [2.81, 0.3, 2.69, 3.01, 1.94, 0.01, 0.28], "other_optical_frequencies_cm-1": [70, 103, 212, 261, 262, 288, 333, 342, 348, 387, 460, 483, 533, 557, 562, 593, 726, 774], "highest_polar_longitudinal_frequency_cm-1": 714}, "ground_state": {"method": "r²SCAN", "program": "dft", "energy_above_hull_meV_per_atom": 0, "magnetic_order": "ferromagnetic", "kind_of_order_is_decided_in_this_method": false}, "notes_on_the_results": {"notes": ["Of the 11.0 that the ions add to the mean permittivity, 3.01 comes from the vibration at 402 cm⁻¹ (kinetic energy 52% Ge and 44% O), 2.81 from that at 131 cm⁻¹ (44% Yb, 42% Ge and 14% O) and 2.69 from that at 273 cm⁻¹ (60% Ge and 37% O). The polar vibrations' mean frequency, weighted by what each adds and taken over inverse squares, is 213 cm⁻¹.", "The lowest optical vibration's kinetic energy is 99% Yb, and the highest one's 100% O.", "Where the gap without exact exchange is narrow or closed, as it is here, HSE06's electronic permittivity can be far off.", "The structure's symmetry forbids piezoelectricity.", "For comparison, the crystal was relaxed again and calculated wholly in PBEsol, with a U of 5.4 eV on Yb. Its volume there is 0.1% smaller. Its gap on the k-mesh is then 1.52 eV. That gives a mean electronic permittivity of 4.66 and a static one of 16.8, with the lowest vibration at 67 cm⁻¹. That relaxation, and any run in PBEsol with phonons or Berry phases, count in this record's times, but not in its values.", "The remaining notes are on the crystal's structure and ground state.", "The magnetic order is undecided, since the lowest states are too close to rank with confidence.", "The gap depends on the order: in r²SCAN and on the same k-points, another state, with opposed spins and no net moment, has a gap that is 0.08 eV wider."]}, "run_times": {"this_property": ["r²SCAN finite-difference Γ-point phonons with their ground state (22 atoms, 5×5×5 k-mesh, spin-polarised): 4.3 min on 16 vCPUs (AMD EPYC).", "r²SCAN single point with Berry-phase polarisation, 7 runs (22 atoms, 6×6×6 k-mesh, spin-polarised): 80 s to 6.3 min each on 16 vCPUs (AMD EPYC), summing to 26 min.", "HSE06 single point (22 atoms, 4×4×4 k-mesh, spin-polarised): 3.1 min on 16 vCPUs (AMD EPYC).", "HSE06 DFPT permittivity and Born charges with their ground state (22 atoms, 4×4×4 k-mesh, spin-polarised): 7.6 min on 32 vCPUs (AMD EPYC).", "PBEsol+U single point, 5 runs (22 atoms, spin-polarised): from 8 s (3×3×3 k-mesh, light settings) to 40 s (6×6×6 k-mesh) on 4 vCPUs (AMD EPYC), summing to 1.8 min.", "PBEsol+U search for the lowest filling of the orbitals, 2 runs (22 atoms, 16 k-points, spin-polarised, light settings): 8 s to 2.1 min each on 4 vCPUs (AMD EPYC).", "PBEsol+U relaxation (22 atoms, 4×4×4 k-mesh, spin-polarised, 5 steps): 94 s on 4 vCPUs (AMD EPYC).", "PBEsol+U single point with band energies (22 atoms, 6×6×6 k-mesh, bands at 21 k-points, spin-polarised): 20 s on 16 vCPUs (AMD EPYC).", "PBEsol+U single point with band energies (22 atoms, 6×6×6 k-mesh, bands at 13 k-points, spin-polarised): 56 s on 4 vCPUs (AMD EPYC).", "PBEsol+U DFPT Γ-point phonons, permittivity and Born charges with their ground state (22 atoms, 4×4×4 k-mesh, 4×4×4 k-mesh for the field's response in a reduced basis, spin-polarised): 9.1 min on 16 vCPUs (AMD EPYC).", "Together these used 16 vCPU-hours."]}}